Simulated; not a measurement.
{"formula": "FrSc(SeO4)2", "space_group": "P-3", "property": "point defect", "of": {"defect": "interstitial O"}, "method": {"name": "HSE06 supercell at one k-point, with the atoms held where r²SCAN left them after a search in PBEsol, and corrected for its size", "program": "VASP 6.6.1, with our DFT code for the band gap and the permittivities, and pydefect 0.10.1 for the correction", "known_error": "This sort of defect wasn't checked systematically, but donors' levels deeper than 0.1 eV were 0.3 eV from measured ones on average, and anion vacancies' 0.5 eV."}, "notes": ["Charges from +2 to −2 were calculated, in a supercell of 48 atoms whose images lie 10.5 Å apart. There, at one mean-value k-point, away from Γ, VASP relaxed 20 defect structures with PBEsol, and then, with r²SCAN, the best at each charge that the defect held. A relaxation stops, often at its first step in the second functional, once it is predicted to gain under 4 meV more in the first or 8 meV in the second, and that gain is counted. One that runs out of steps may have up to 50 meV left. The size correction (after Kumagai and Oba) uses a static permittivity of 7.2 to 7.3 by axis.", "Each charge's spin was chosen at a k-point that splits degenerate levels, and in PBEsol unless another came close there, so a higher one may be the true one. Only its likeliest places were calculated, so a lower one may have been missed. Only the nearest neighbours are listed, so longer bonds may be left out.", "The remaining notes are on the crystal's structure and ground state.", "Nearly all the compounds of Fr from which the hull is built are copies of like elements' compounds, so a missing competing phase is likelier than usual.", "The gap in r²SCAN is typically 20 to 30% too narrow, by our tests."], "caution": "Some of these results are doubtful; see the notes after them.", "structure": {"cell": {"a": 5.263, "c": 9.144}, "sites": [["Fr", "1a", 0, 0, 0], ["Sc", "1b", 0, 0, 0.5], ["Se", "2d", "1/3", "2/3", 0.304], ["O", "2d", "1/3", "2/3", 0.1271], ["O", "6g", 0.0678, 0.3486, 0.3646]], "relaxed_in": "r²SCAN", "starting_structure": "a guess, made by putting other elements into another crystal's structure, with its cell estimated from like compounds, by learned potentials and a fit to DFT's volumes"}, "values": {"host_band_gap_eV": 6.21, "stable_charges": [2, 1, 0, -2], "transition_levels": [{"charges": "+2/+1", "above_valence_band_eV": 0.24, "below_conduction_band_eV": 5.97}, {"charges": "+1/0", "above_valence_band_eV": 1.29, "below_conduction_band_eV": 4.93}, {"charges": "0/-2", "above_valence_band_eV": 4.29, "below_conduction_band_eV": 1.93}]}, "ground_state": {"method": "r²SCAN", "program": "our DFT code", "energy_above_hull_meV_per_atom": 0, "magnetic_order": "none"}, "notes_on_the_results": {"notes": ["VASP then ran HSE06 on five of the defect's structures and on the perfect cell, with the atoms held. Those are the states that were stable in r²SCAN or might become so, and the hybrid hasn't tested any other charge. The valence-band top is the perfect cell's highest level, moved by r²SCAN's step from its k-point to the true top, and the gap of 6.2 eV is HSE06's by our DFT code. These values leave out spin–orbit coupling, which narrows the ground state's gap by 0.04 eV.", "As the Fermi level rises through the gap, the defect's charge goes from +2 to +1, then 0, then −2. (+2/+1) lies 0.24 eV above the valence-band top and 5.97 eV below the conduction-band bottom. (+1/0) lies 1.29 eV above the valence-band top and 4.93 eV below the conduction-band bottom. (0/−2) lies 4.29 eV above the valence-band top and 1.93 eV below the conduction-band bottom. It takes more than one electron at once (negative U), and there the charge −1 lies 0.17 eV higher.", "Counting from the valence-band top, the study from r²SCAN's energies, in the same gap, has (+2/+1) at 0.48 eV; (+1/0) at 1.25 eV; (0/−2) at 4.18 eV.", "At a charge of −2, it has 1 Se at 1.69 Å. At a charge of 0, with two unpaired electrons and 98% of the atoms' spin on two O, it has 1 O at 1.23 Å, and one O atom has moved 1.7 Å towards it. At a charge of +1, with one unpaired electron and 97% of the atoms' spin on two O, it has 1 O at 1.30 Å. At a charge of +2, with two unpaired electrons and 91% of the atoms' spin on two O, it has 1 O at 1.24 Å.", "At a charge of 0, HSE06 leaves a force of 2.1 eV/Å, net of any in the perfect cell, on an atom, so that state might gain up to some tenths of an eV by relaxing.", "At a charge of +2 at least one starting structure didn't settle, or rearranged the whole cell, and is left out. That near the valence-band top, and at so high a charge, (+2/+1) may not lie in the gap at all, given the error of the correction for the cell's size.", "In the study in r²SCAN, the last hole at a charge of +2 and +1 is bound hardly more deeply, if at all, than one that traps itself in the perfect crystal, which gains 1.12 eV with its self-interaction avoided. So it may belong or pass to the host, and those charges may not be stable. HSE06 often makes so wide a gap too narrow, by a few tenths of an eV or, in the widest, by over 2 eV, so levels may lie further from one edge or both than is given, and one just inside the true gap may be missed."]}, "run_times": {"this_property": ["Our DFT code, r²SCAN single point (12 atoms, 48 k-points): 10 s on 4 vCPUs (Intel Xeon).", "Our DFT code, HSE06 single point (12 atoms, 32 k-points): 19 s on 16 vCPUs (AMD EPYC).", "Our DFT code, r²SCAN single point with band energies (12 atoms, 144 k-points, bands at 4 k-points): 18 s on 4 vCPUs (Intel Xeon).", "Our DFT code, r²SCAN DFPT Γ-point phonons, permittivity and Born charges with their ground state (12 atoms, 48 k-points, 4×4×4 k-mesh for the field's response in a reduced basis, 128-point k-mesh for the sum of the electric susceptibility): 4.0 min on 16 vCPUs (Intel Xeon).", "pydefect, finite-size charge corrections, 22 runs: 1 to 3 s each on 4 vCPUs, summing to 45 s.", "Its runs, timed or not, include those on the perfect crystal, and the semilocal search for the defect's structures."]}}